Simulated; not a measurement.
{"formula": "RaO", "space_group": "Fm-3m", "property": "spin–orbit splittings at the band edges", "method": {"name": "r²SCAN with spin–orbit coupling", "program": "dft", "known_error": "In our tests on 11 semiconductors with no atom heavier than tellurium, r²SCAN's split-off energies were typically 5% under the measured ones (in Carrier and Wei, arXiv:cond-mat/0403409), while its gaps are usually too narrow, and its spin splittings have had only one test against measurement (Sakano et al., arXiv:1205.3005)."}, "notes": ["The bands, and so the gap, were made self-consistent with spin–orbit coupling, with no atom moved.", "The crystal has an inversion, which with time reversal keeps every level twofold, so no band's spins are split.", "The remaining notes are on the crystal's structure and ground state.", "Nearly all the compounds of Ra from which the hull is built are copies of like elements' compounds, so a missing competing phase is likelier than usual.", "The gap in r²SCAN is typically 20 to 30% too narrow, by our tests.", "With spin–orbit coupling a gap in r²SCAN is usually too narrow, so it needn't be nearer the real one than the gap without."], "caution": "Some of these results are doubtful; see the notes after them.", "values": {"r²SCAN_gap_without_the_coupling_eV": 2.24, "r²SCAN_gap_with_the_coupling_eV": 2.11, "valence_top_at": "X", "conduction_bottom_at": "X", "valence_spin_splitting_meV": 0, "valence_spin_splitting_coefficient_α_eV_Å": 0, "conduction_spin_splitting_meV": 0, "conduction_spin_splitting_coefficient_α_eV_Å": 0}, "structure": {"cell": {"a": 5.731}, "sites": [["Ra", "4a", 0, 0, 0], ["O", "4b", 0.5, 0.5, 0.5]], "relaxed_in": "r²SCAN", "starting_structure": "a guess, made by putting other elements into another crystal's structure, with its cell estimated from like compounds, by learned potentials and a fit to DFT's volumes"}, "ground_state": {"method": "r²SCAN", "program": "dft", "energy_above_hull_meV_per_atom": 0, "magnetic_order": "none"}, "notes_on_the_results": {"notes": ["Without the coupling, the valence edge at X has three levels within 381 meV. With it, the second pair of levels there lies 331 meV lower than the first, and the third 915 meV lower. The closest fit to one threefold level has a split-off energy of 692 meV. That doesn't count as a value, since levels so far apart may be unrelated, and fit by chance.", "Without the coupling, the conduction edge isn't a threefold level that lies clear of the other bands, so it gets no split-off energy."]}, "run_times": {"this_property": ["r²SCAN+SOC single point with band energies (2 atoms, 6×6×6 k-mesh, with a search for the band edges over many further k-points): 18 s on 4 vCPUs (Intel Xeon)."]}}